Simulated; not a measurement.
{"formula": "YMg2Cu9", "space_group": "P6_3/mmc", "property": "relaxed structure and formation energy", "method": {"name": "r²SCAN", "program": "dft", "known_error": "On alloys and other crystals with few anions or none in our tests, it missed measured formation enthalpies by 0.05 eV per atom and volumes by 1.5% on average. Its competing phases and elements may have used one too. Put on one zero, their energies agreed within 0.13 meV per atom in nine of ten, but about one magnetic run in fifty ended in another state."}, "notes": ["A learned potential took the relaxation's first steps, and DFT finished it. No distortion of lower symmetry was looked for, except any that an order of spins or orbitals brings, so the crystal may be unstable against one.", "The hull is built from a list of measured and predicted phases of these elements, in the same method. Most of those were relaxed by a learned potential and then loosely by DFT, which in a few left the potential's cell as it was.", "In our tests the cohesive energies of 22 transition metals missed by 0.4 eV per atom on average, and a compound carries its elements' errors in proportion.", "The states at the Fermi level are averaged over about 0.1 eV.", "A label such as Cu1 counts that element's sites, in the structure's order.", "The formation energy is relative to hcp Y (ferromagnetic in r²SCAN, unlike the real metal; the moments lower it by about 40 meV per atom), hcp Mg and fcc Cu.", "Our list of phases has no other structure of this formula, so none was compared."], "values": {"formation_energy_eV_per_atom": -0.169, "energy_above_hull_meV_per_atom": 0, "cohesive_energy_eV_per_atom": 3.72, "band_gap_eV": 0.0, "states_at_fermi_level_per_eV_per_atom": 0.39, "unenhanced_sommerfeld_coefficient_mJ_per_K2_per_mol_of_atoms": 0.91, "density_g_per_cm3": 6.89, "volume_Å3_per_atom": 14.25, "magnetic_order": "none", "dimensions_of_bonding": 3, "is_polar": false, "nearest_neighbours_Å": {"Cu–Cu": 2.45, "Mg–Cu": 2.87, "Y–Cu": 2.87}, "neighbours": {"Y": "18 Cu (6 at 2.87 and 12 at 3.21 Å) and 2 Mg at 3.48 Å", "Mg": "12 Cu (3 at 2.87, 6 at 2.88 and 3 at 2.91 Å), 3 Mg at 3.05 Å and 1 Y at 3.48 Å", "Cu1": "6 Cu at 2.45 Å and 6 Mg at 2.91 Å [icosahedron]", "Cu2": "9 Cu (6 at 2.49 and 3 at 2.87 Å) and 3 Y at 2.87 Å", "Cu3": "9 Cu (6 at 2.48 and 3 at 2.87 Å) and 3 Y at 2.87 Å", "Cu4": "7 Cu at 2.45 to 2.50 Å, 3 Mg (1 at 2.87 and 2 at 2.88 Å) and 2 Y at 3.21 Å [icosahedron]"}, "lowest_mixture_of_other_formulas": [{"formula": "MgCu2", "space_group": "Fd-3m", "share_of_atoms": 0.5, "formation_energy_eV_per_atom": -0.126, "structure_is_from": "the Materials Project"}, {"formula": "YCu5", "space_group": "P6/mmm", "share_of_atoms": 0.5, "formation_energy_eV_per_atom": -0.194, "structure_is_from": "the Materials Project"}], "energy_above_that_mixture_meV_per_atom": -9}, "measured": ["The measured Debye temperature is about 320 K, by heat capacity, on a single crystal (Kong et al., arXiv:1608.04310, 2016).", "The measured Sommerfeld coefficient is about 15 mJ/K² per mole of formula units, below 9 K, from the specific heat, on a single crystal (Kong et al., arXiv:1608.04310, 2016).", "Measured: Sommerfeld coefficient 1.25 mJ/(K² mol of atoms) (roughly, below 9 K, from the specific heat, on a single crystal)."], "structure": {"cell": {"a": 4.965, "c": 16.014}, "sites": [["Y", "2c", "1/3", "2/3", 0.25], ["Mg", "4f", "1/3", "2/3", 0.0324], ["Cu", "2a", 0, 0, 0], ["Cu", "2b", 0, 0, 0.25], ["Cu", "2d", "1/3", "2/3", 0.75], ["Cu", "12k", 0.1678, 0.3356, 0.6234]], "relaxed_in": "r²SCAN", "before_relaxation": {"source": "a calculated one from the Materials Project", "space_group": "P6_3/mmc", "cell": {"a": 4.962, "c": 16.041}, "sites": [["Y", "2c", "1/3", "2/3", 0.25], ["Mg", "4f", "1/3", "2/3", 0.0321], ["Cu", "2a", 0, 0, 0], ["Cu", "2b", 0, 0, 0.25], ["Cu", "2d", "1/3", "2/3", 0.75], ["Cu", "12k", 0.1678, 0.3356, 0.6233]]}}, "notes_on_the_results": {"notes": ["The relaxed crystal is itself among the listed phases, one from the Materials Project, and the Materials Project or the COD lists a sample in its space group.", "No lower state came from starting with parallel spins."]}, "run_times": {"relaxation_and_ground_state": ["r²SCAN single point, 3 runs (24 atoms): from 26 s (147 k-points, light settings) to 55 s (147 k-points, spin-polarised, light settings) on 4 vCPUs (Intel Xeon), summing to 2.2 min.", "r²SCAN single point, 2 runs (24 atoms): 9 s (147 k-points, spin-polarised, light settings) and 17 s (400 k-points) on 16 vCPUs (AMD EPYC).", "r²SCAN relaxation (24 atoms, 192 k-points, 4 steps): 1.7 min on 4 vCPUs (AMD EPYC 7R32).", "r²SCAN relaxation (24 atoms, 400 k-points, 5 steps): 4 s on one H100 GPU.", "r²SCAN single point with band energies (24 atoms, 192 k-points, bands at 78 k-points): 58 s on 4 vCPUs (Intel Xeon 6975P-C).", "Together these used 27 vCPU-minutes and 4 s of an H100."]}}